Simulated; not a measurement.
{"formula": "SrRu2P2", "space_group": "I4/mmm", "property": "Bader charges", "method": {"name": "r²SCAN, with Bader's analysis of the density", "program": "our DFT code", "known_error": "In our tests on over 100 crystals, our DFT code's and VASP's mean charges of an element differed by 0.01 e in the median, and by about 0.3 e at most, in perchlorates, where our DFT code's match a calculation with all the electrons."}, "notes": ["A Bader charge is not an oxidation state: in a salt it's usually smaller, and in an alloy it also counts how the atoms share the space.", "Our own script averages the atoms' charges, and gives any maximum of the density on a bond between two like atoms of a non-metal or metalloid to those atoms.", "Electrons between the atoms, as in an electride, count as an atom's unless the density has a maximum there."], "structure": {"cell": {"a": 4.029, "c": 11.359}, "sites": [["Sr", "2a", 0, 0, 0], ["Ru", "4d", 0, 0.5, 0.25], ["P", "4e", 0, 0, 0.3496]], "relaxed_in": "r²SCAN", "starting_structure": "a calculated one from the Materials Project"}, "values": {"mean_charges_e": {"Sr": 1.45, "Ru": -0.16, "P": -0.57}, "mean_basin_volumes_Å3": {"Sr": 18.6, "Ru": 17.2, "P": 19.6}}, "ground_state": {"method": "r²SCAN", "program": "our DFT code", "energy_above_hull_meV_per_atom": 0, "magnetic_order": "none"}, "run_times": {"this_property": ["Our DFT code, r²SCAN single point with Bader charges (5 atoms, 864 k-points): 11 s on 4 vCPUs (AMD EPYC)."]}}